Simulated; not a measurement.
{"formula": "C22H24CuN4O4", "space_group": "P-1", "property": "band gap and magnetic moments under pressure", "method": {"name": "r²SCAN+rVV10, from cells of slightly less and more volume with the shape and atoms relaxed, at 0 K", "program": "dft", "known_error": "In our tests of r²SCAN on nine mostly stiff crystals without moments, the gap's dE/d ln V was on average 1.0 eV from the measured one and its dE/dP 7 meV per GPa, though a soft crystal's error per GPa can be many times that, and those tests say nothing of a magnet's slopes."}, "notes": ["Its molecules, chains or layers are only weakly bound to one another, so the modulus, and any slope per GPa, is rough.", "The remaining notes are on the crystal's structure and ground state.", "r²SCAN binds monovalent Cu in oxides too weakly against divalent Cu and the metal, by about 0.1 eV for each Cu atom in our test against measurement. So it makes Cu₂O unstable against CuO and Cu, though the real one is stable.", "Without a U, the gap in r²SCAN+rVV10 of a compound with moments on an open d shell can be several times too narrow.", "r²SCAN+rVV10 can choose the wrong magnetic order, or give one to a crystal that really has none."], "caution": "Some of these results are doubtful; see the notes after them.", "structure": {"cell": {"a": 7.261, "b": 8.252, "c": 8.762, "alpha": 81.04, "beta": 84.85, "gamma": 73.98}, "sites": [["N", "2i", 0.2646, 0.86, 0.992], ["N", "2i", 0.4297, 0.2354, 0.9509], ["H", "2i", 0.0639, 0.7452, 0.4919], ["H", "2i", 0.1125, 0.3568, 0.539], ["H", "2i", 0.1367, 0.7337, 0.7468], ["H", "2i", 0.1794, -0.0145, 0.4884], ["H", "2i", 0.1672, 0.4782, 0.1281], ["H", "2i", 0.2346, 0.1491, 0.3541], ["H", "2i", 0.2917, 0.5791, 0.3385], ["H", "2i", 0.3052, 0.2514, 0.8947], ["H", "2i", 0.3674, 0.5196, 0.6021], ["H", "2i", 0.3681, 0.9359, 0.1814], ["H", "2i", 0.4153, 0.0069, 0.6653], ["H", "2i", 0.4661, 0.1803, 0.5397], ["Cu", "1a", 0, 0, 0], ["C", "2i", 0.0555, 0.1803, 0.7299], ["C", "2i", 0.0752, 0.2355, 0.5573], ["C", "2i", 0.2263, 0.102, 0.4778], ["C", "2i", 0.287, 0.6897, 0.7718], ["C", "2i", 0.3164, 0.4289, 0.1568], ["C", "2i", 0.3575, 0.7493, 0.8888], ["C", "2i", 0.388, 0.4851, 0.2741], ["C", "2i", 0.3964, 0.8631, 0.0857], ["C", "2i", 0.4173, 0.5721, 0.6916], ["C", "2i", 0.4235, 0.062, 0.5432], ["C", "2i", 0.4478, 0.3112, 0.0759], ["O", "2i", 0.0007, 0.045, 0.7712], ["O", "2i", 0.0938, 0.2643, 0.8243]], "relaxed_in": "r²SCAN+rVV10", "starting_structure": "a measured one from the Crystallography Open Database"}, "values": {"gap_slope_with_pressure_meV_per_GPa": -12.9, "gap_slope_with_log_volume_eV": 0.15, "least_direct_gap_slope_with_log_volume_eV": -0.26, "log_moment_slope_with_log_volume": null, "hydrostatic_bulk_modulus_GPa": 11.7}, "ground_state": {"method": "r²SCAN+rVV10", "program": "dft", "energy_above_hull_meV_per_atom": 148, "band_gap_eV": 1.86, "magnetic_order": "ferromagnetic", "kind_of_order_is_decided_in_this_method": false}, "notes_on_the_results": {"notes": ["With 2% less and more volume (steps of 0.02 in ln V), and the shape and atoms relaxed, in the same magnetic order, the pressure changes by +0.25 and −0.21 GPa, which is a bulk modulus of 11.7 GPa. Each 1% of volume changes a by 0.32%, b by 0.74% and c by 0.10%, and the angles too.", "The r²SCAN+rVV10 gap changes by −3 meV when squeezed and by +3 meV when stretched, so dE/d ln V is 0.15 eV and dE/dP is −12.9 meV per GPa.", "The least direct gap changes by +5 meV when squeezed and by −5 meV when stretched, so its dE/d ln V is −0.26 eV and its dE/dP is 22.0 meV per GPa.", "The moments are too weak for a slope, at 0.022 μB per atom. From the squeezed cell to the stretched one, the integral of the spin density's size is 0.022, 0.022 and 0.022 μB per atom.", "A slope of under 1 eV in the volume is within the method's error, so even its sign is unsure.", "The remaining notes are on the crystal's structure and ground state.", "Its volume ends 6% smaller than in the measured structure from which it began. The calculation leaves out thermal and zero-point expansion.", "The magnetic order is undecided, since the lowest states are too close to rank with confidence. The spins lie 7.3 Å or more apart and hardly couple, so they would be paramagnetic at all but the lowest temperatures."]}, "run_times": {"this_property": ["r²SCAN+rVV10 relaxation in a fixed cell, 11 runs (55 atoms, 80 k-points, spin-polarised): from 48 s (1 step) to 2.8 min (9 steps) on 16 vCPUs (AMD EPYC), summing to 22 min.", "r²SCAN+rVV10 single point with band energies, 3 runs (55 atoms, 80 k-points, spin-polarised): from 47 s (bands at 54 k-points) to 59 s (bands at 81 k-points) on 16 vCPUs (AMD EPYC), summing to 2.6 min.", "Together these used 6.5 vCPU-hours."]}}